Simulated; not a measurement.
{"formula": "La12Fe2In3", "space_group": "I4/mmm", "property": "magnetic ground state among collinear orders", "method": {"name": "r²SCAN", "program": "dft", "known_error": "On metals of V to Ni other than oxides and halides in our tests, it told rightly whether a magnet has a net moment or is an antiferromagnet in 82 of 96, made strong magnets' net moments 14% too large on average, and gave moments to 13 of 22 that have no magnetic order. Its competing phases and elements may have used any of our builds. Put on one zero, their energies agreed within 0.13 meV per atom in nine of ten, but about one magnetic run in fifty ended in another state."}, "notes": ["The moments are spins alone, and a site's is that within a sphere whose radius is about 0.4 of its atom's shortest bond.", "A label such as La1 counts that element's sites, in the structure's order.", "r²SCAN puts the magnetic metals Cr, Fe and Co too low in energy beside many of their compounds, so one that has been made can seem unstable, most of all where that element is among its competing phases.", "Plain r²SCAN's moments in the antiferromagnetic metals that we tested were about right where the measured ones are large, but 1 to 2 μB too high where those are about 2 μB or less. Plain r²SCAN also gives moments, small or large, to many metals that have no magnetic order."], "caution": "Some of these results are doubtful; see the notes after them.", "structure": {"cell": {"a": 9.977, "c": 11.031}, "sites": [["La", "8h", 0.3012, 0.3012, 0], ["La", "16n", 0, 0.2474, 0.2073], ["Fe", "4e", 0, 0, 0.392], ["In", "2a", 0, 0, 0], ["In", "4c", 0, 0.5, 0]], "relaxed_in": "r²SCAN", "starting_structure": "a guess, made by putting other elements into another crystal's structure, and relaxing or resizing it with learned potentials"}, "values": {"magnetic_order": "antiferromagnetic", "kind_of_order_is_decided_in_this_method": true, "net_moment_μB_per_formula_unit": 0.0, "site_moments_μB": {"La1": [0.2, -0.2], "La2": [0.17, -0.17], "Fe": [2.62, -2.62], "In1": [0.08, -0.08]}, "list_of_orders": [{"order": "the ground state's order (spins opposed in none of the Fe–Fe pairs at 2.36 Å and all at 7.74 Å)", "energy_meV_per_magnetic_atom": -41}, {"order": "spins opposed in none of the Fe–Fe pairs at 2.36 Å and half at 7.74 Å", "energy_meV_per_magnetic_atom": -29}, {"order": "parallel spins on Fe", "energy_meV_per_magnetic_atom": 0}, {"order": "spins opposed in all of the Fe–Fe pairs at 2.36 Å and half at 7.74 Å", "energy_meV_per_magnetic_atom": 281}]}, "ground_state": {"method": "r²SCAN", "program": "dft", "energy_above_hull_meV_per_atom": 67}, "notes_on_the_results": {"notes": ["By their coarse meshes of k-points, the list's energies can be several meV off.", "Spins are parallel out to 2.38 Å, and opposed in all of the Fe–Fe pairs at 7.72 Å and in none at 8.65 Å. The spins form alternating (100) layers, 5.0 Å apart.", "This is the lowest state found from seven collinear starts. The list's distances and energies, per Fe, are from rougher runs with fewer k-points, on the structure relaxed from parallel spins. With the two compared states relaxed and with the full k-points, this state lies 44 meV per Fe below the state whose large Fe spins are parallel. The list leaves out further states, from +286 up."]}}